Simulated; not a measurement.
{"fragment": "CHCCHCCHCO", "formula": "C6H3O", "face": "Ru(0001)", "about": "Part of a network of reactions for the thermal atomic layer deposition of Ru on itself. The slab was cut from the crystal at rev-vdW-DF2's lattice (a = 2.711, c = 4.276 Å), and is 6.4 Å thick, with its lowest 50% of atoms held. In rev-vdW-DF2's tests of this slab with Cl, CO and an adatom, a finer k-mesh than the energies' moved an energy of adsorption by up to 0.01 eV (0.5%), a wider cell (where the site was the same) by 0.01 eV (0.6%), and more held layers by 0.07 eV (3.3%), where the percentages are of those energies' mean size.", "method": "Plane-wave PAW DFT. rev-vdW-DF2 made the structures and vibrations, from starts that learned potentials proposed, and r²SCAN+rVV10, optB88-vdW and RPBE are single points on those structures. optB88-vdW is close kin to rev-vdW-DF2, so their agreement shows little, and RPBE has no dispersion, so it binds large fragments too weakly. A star marks what is adsorbed. Each fragment is alone in its cell on a clean face, where a film that grows is crowded and rough. Energies are electronic, with no zero-point energy unless they say so. The slab is Ru64, with its lowest 32 atoms held, in a cell of 1.02 nm² by 22.5 Å, with a dipole correction. Its k-mesh is 2×2 shifted for structures and 3×3 shifted for energies, which are extrapolated from a Gaussian smearing of 0.2 eV. Each energy had a search for lower electronic states. rev-vdW-DF2's also tested for a magnet, and the other methods have spin only where it found one. Free molecules and solids were relaxed in rev-vdW-DF2 too, in cells and meshes of their own, and each method has one cutoff for them and the slab. Atoms count as bonded within 1.22 times the sum of their covalent radii plus 0.1 Å, and hollows of different stacking aren't told apart. Wavenumbers are with the slab held still, so by the reduced mass the stretch of a bond to one of its atoms is too low, by up to about half where that atom is much the lighter.", "search": "The learned potential PET-MAD relaxed 64 starts, which were made by docking it at random sites. It then tried 32 changes to the lowest. Another learned potential relaxed 96 more starts. DFT relaxed 2 of the proposed structures.", "known_errors": ["Against 9 binding energies of H, O and small molecules on Ru, Rh and Ir, derived from measurements, the mean absolute error was 0.33 eV (29% of the mean size) in rev-vdW-DF2, 0.49 (43%) in r²SCAN+rVV10, 0.33 (29%) in optB88-vdW and 0.29 (25%) in RPBE. In rev-vdW-DF2, all of them were too strong. RPBE's error is mostly that of NH₃ and two alkanes, which it binds too weakly or not at all. In rev-vdW-DF2, 7 differences between them of over 0.2 eV (0.61 on average) were 25% off, and 100% had the right sign. So rev-vdW-DF2 missed our pass mark (0.2 eV and 25%, with differences under 50% off and 85% right in sign). Trends between faces are barely tested. No measured case had a halogen, a precursor or a large ligand, or was on Mo or a compound.", "A random 75 early fragments were searched again, about three times as hard and from another seed. In rev-vdW-DF2 that found a state over 0.1 eV lower (3% of a mean formation energy) in 6 of them, by at most 0.8 eV. The larger ones among them had had about 50 to 65 starts on PET-MAD, where later ones have 112."], "first_starts_that_became_something_else_on_PET-MAD": {"cyclo[C(O)CHCCHCCH]*": 2, "cyclo[C(CH)C(O)CHCCH]*": 1}, "formation_energy_eV": {"reaction": "6 CH4(g) + H2O(g) → CHCCHCCHCO* + 11.5 H2(g)", "rev-vdW-DF2": 5.38, "r²SCAN+rVV10": 6.05, "optB88-vdW": 5.57, "RPBE": 7.91, "range": "2.53 eV, 41% of their mean size (0.67 eV without RPBE)", "signs": "agree"}, "in_rev-vdW-DF2": {"bonded": "C to 2 Ru (×2); C to 1 Ru (×2); C to 3 Ru (×2); O to 1 Ru", "bonds_to_the_slab_Å": {"C1–Ru(s)": [2.07, 2.27], "C3–Ru(s)": [2.06, 2.21], "C4–Ru(s)": [2.25], "C6–Ru(s)": [2.07, 2.4, 2.45], "C7–Ru(s)": [2.24], "C9–Ru(s)": [2.07, 2.31, 2.43], "O10–Ru(s)": [2.1]}, "own_bonds_Å": {"C1–C3": 1.39, "C3–C4": 1.42, "C4–C6": 1.45, "C6–C7": 1.44, "C7–C9": 1.44, "C9–O10": 1.31}, "bader_charge_e": -1.39, "bader_charges_e": {"C1": -0.3, "C3": -0.31, "C4": -0.06, "C6": -0.24, "C7": -0.1, "C9": 0.43, "O10": -1.02}, "work_function_eV": {"clean": 5.3, "with_it": 4.87}, "d_band_centre_of_the_bonded_atoms_when_clean_eV": -1.46, "largest_move_of_a_slab_atom_Å": 0.1, "wavenumbers_cm-1": "133 185 231 249 285 342 367 384 406 437 453 462 514 569 621 714 805 833 946 986 1080 1101 1127 1221 1289 1340 1492 2992 3000 3036", "poses_and_their_eV_above_it_on_the_structures_mesh": [["C to 2 Ru (×2); C to 1 Ru (×2); C to 3 Ru (×2); O to 1 Ru", 0.0], ["C to 2 Ru (×3); C to 1 Ru (×2); C to 3 Ru; O to 1 Ru", 0.66]], "structure_Å": "C1 0.00 0.00 1.69; H2 -0.60 0.28 2.56; C3 1.38 -0.11 1.64; C4 2.59 -0.59 2.20; H5 2.57 -1.31 3.03; C6 3.84 -0.08 1.69; C7 5.09 -0.61 2.17; H8 5.11 -1.35 2.98; C9 6.35 -0.15 1.64; O10 7.48 -0.69 2.04; Ru(s) -0.32 -1.21 0.04; Ru(s) 1.06 1.19 0.08; Ru(s) 2.42 -1.24 0.06; Ru(s) 3.78 1.19 0.04; Ru(s) 5.12 -1.24 0.02; Ru(s) 6.47 1.18 0.06; Ru(s) 7.84 -1.21 0.04"}, "run_times": ["a search for a fragment's poses with the learned potential PET-MAD (74 atoms): 225 s on 16 vCPUs (AMD EPYC).", "relaxations with a learned potential, and not DFT (74 atoms): 21 s on one shared H100.", "rev-vdW-DF2 relaxation of a slab, 3 runs (64 to 74 atoms): 29 to 61 s each on 16 vCPUs (AMD EPYC).", "rev-vdW-DF2 single point on a slab, with a search for lower electronic states, 3 runs (64 to 74 atoms): 16 to 310 s each on 16 vCPUs (AMD EPYC).", "r²SCAN+rVV10 single point on a slab, with a search for lower electronic states, 2 runs (64 to 74 atoms): 116 to 130 s each on 16 vCPUs (AMD EPYC).", "optB88-vdW single point on a slab, with a search for lower electronic states, 2 runs (64 to 74 atoms): 32 to 39 s each on 16 vCPUs (AMD EPYC).", "RPBE single point on a slab, with a search for lower electronic states, 2 runs (64 to 74 atoms): 24 to 37 s each on 16 vCPUs (AMD EPYC).", "rev-vdW-DF2 force constants of an adsorbate by finite differences in the DFT code, 2 runs (74 atoms): 345 to 361 s each on 16 vCPUs (AMD EPYC)."]}